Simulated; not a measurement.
{"material": "VB on InAlAs₂(001)", "family": "metallic compounds on III–V and II–VI semiconductors", "design": {"semiconductor": "InAlAs2", "face": "(001)", "contact": "VB"}, "name": "VB on InAlAs₂(001)", "semiconductor": "InAlAs2", "semiconductor_face": "(001)", "contact": "VB", "contact_structure": "relaxed from COD 2107291", "contact_space_group": "Cmcm", "spin": "none, so any magnetic order is left out", "terminating_element": null, "segregated_element": null, "method": "Periodic cells of alternating semiconductor and contact, each with two interfaces and its own orientation of the contact, which takes the strain. The learned potential PET-MAD chose each cell's endings and arrangement. Our DFT code then relaxed all but the semiconductor's middle in r²SCAN (PAW, 480 eV). A barrier joins r²SCAN's Fermi level to the bulk's HSE06 band edges through the electrostatic potential in that middle, with spin–orbit coupling in the valence edge. It and the interface energy are means of the cell's two interfaces. The interface energy is against the bulk semiconductor and the strained contact, whose strain energy is the learned potential's, at the chemical potentials given, which are in the middle of any range that is left free, and against the pure element for any added atoms. That with no reservoir has each cell at the potentials that favour it least, of those that the two crystals allow with the difference between the two mixed elements held as given. A relaxation has settled once its forces are under 0.12 eV/Å and the next step promises under 0.03 eV, or once they are under 0.35 eV/Å and two steps have gained under 0.03 eV.", "check_against_measurements": {"summary": "This method failed its comparison with measurements on such contacts. Against 47 published barriers of cleanly laid contacts on III–V crystals, nearly all pure metals and two on an antimony-covered face, it was 0.30 eV off (root mean square), and 0.19 eV too low on average. The difference between two contacts on one crystal was 0.22 eV off, which is worse than the 0.17 eV of predicting none, though the difference between two semiconductors under one metal did beat that. These compounds, the ordered alloys and interface energies are unchecked. So these values are this method's, and aren't known to be a real contact's.", "properties": {}}, "notes": ["arsenic's chemical potential is against its layers as r²SCAN relaxed them, which lie much further apart than in grey arsenic", "every interface is clean and at 0 K; the search lets the outer 3 to 4 Å of each crystal mix, which for a reactive metal can take up most or all of the contact, as that may be only 11 Å thick", "the search is short and can miss the lowest arrangement, and the barriers have no image lowering or band bending", "the k-mesh is shifted to leave out the zone's centre, so states at a band's very edge aren't sampled; a negative barrier means that the Fermi level lies in the band, and its size is rough", "VASP supplied the band edges' small steps from the k-mesh to the true extrema, and the spin–orbit shift", "the two mixed elements' chemical potentials differ as the energies of formation of InAs and AlAs do, or as nearly as the contact allows", "InAlAs₂ is an ordered crystal, which stands for the alloy with equal parts"], "caution": "Some of these results are doubtful; see the notes after them.", "electron_barrier_eV": 0.62, "hole_barrier_eV": 0.74, "hse06_band_gap_eV": 1.36, "interface_energy_J_per_m2": 2.17, "interface_energy_with_no_reservoir_J_per_m2": 2.66, "values_are": "means over the cells", "cells_without_a_result": 0, "barrier_standard_error_eV": 0.19, "barrier_standard_error_is": "from these cells' scatter", "chemical_potentials_against_the_elements_eV": {"In": -0.37, "Al": -0.85, "As": -0.37, "V": -0.92, "B": -0.92}, "cells": [{"contact_face": "(110)", "contact_strains_percent": [3.0, -0.7], "area_angstrom2": 51.8, "formula": "Al12As29B32In13V39", "electron_barrier_eV": 0.8, "hole_barrier_eV": 0.56, "interface_energy_J_per_m2": 2.08, "rough_electron_barriers_at_the_semiconductors_upper_and_lower_faces_from_the_field_in_its_middle_eV": [0.99, 0.61], "k_mesh": [6, 4, 1], "largest_force_eV_per_angstrom": 0.036, "relaxation_settled": true, "thickest_mixed_layer_angstrom": 0.0, "contact_atoms": 71, "contact_atoms_over_3.6_angstrom_from_the_semiconductors": 45, "structure_from_the_learned_potential": {"lattice_angstrom": [[4.156, 4.156, 0.0], [-8.311, 4.156, 0.0], [-0.031, -2.411, 39.011]], "species": ["V", "V", "V", "V", "B", "B", "B", "B", "B", "B", "B", "B", "V", "V", "V", "V", "V", "V", "V", "In", "As", "As", "As", "As", "In", "In", "In", "As", "As", "As", "Al", "Al", "Al", "As", "As", "As", "In", "In", "In", "As", "As", "As", "Al", "Al", "Al", "As", "As", "As", "In", "In", "In", "As", "As", "As", "Al", "Al", "Al", "As", "As", "As", "In", "In", "In", "As", "As", "As", "Al", "Al", "Al", "As", "As", "As", "As", "V", "V", "V", "V", "V", "V", "V", "V", "B", "B", "B", "B", "B", "B", "B", "B", "V", "V", "V", "V", "V", "V", "V", "V", "B", "B", "B", "B", "B", "B", "B", "B", "V", "V", "V", "V", "V", "V", "V", "V", "B", "B", "B", "B", "B", "B", "B", "B", "V", "V", "V", "V"], "cartesian_positions_angstrom": [[0.123, 0.109, -16.384], [2.22, 2.167, -16.374], [-0.895, 5.285, -16.368], [-2.976, 3.219, -16.367], [-2.474, 6.857, -15.606], [-4.562, 4.795, -15.578], [0.633, 3.752, -15.559], [-1.452, 1.693, -15.538], [-6.27, 4.42, -15.235], [-4.189, 6.501, -15.227], [1.013, 5.465, -15.194], [-1.074, 3.389, -15.18], [-4.736, 2.879, -14.489], [2.527, 3.945, -14.421], [0.436, 1.859, -14.393], [-2.672, 4.988, -14.381], [-5.34, 5.576, -13.657], [-0.088, 4.501, -13.611], [-2.274, 2.515, -13.584], [-3.062, 7.495, -13.119], [-4.065, 3.97, -12.37], [1.46, 2.947, -12.34], [-0.872, 0.948, -12.313], [-1.644, 4.551, -11.78], [-6.257, 5.587, -10.147], [-2.15, 6.783, -10.132], [-2.003, 2.33, -10.205], [0.019, 6.258, -8.677], [-4.201, 6.216, -8.599], [0.018, 2.079, -8.569], [-4.117, 4.148, -7.25], [-0.058, -0.011, -7.24], [0.021, 4.183, -7.278], [-6.238, 4.145, -5.932], [2.054, 4.16, -5.886], [-2.049, 4.163, -5.911], [-2.078, 6.233, -4.298], [-6.233, 6.233, -4.298], [-2.078, 2.078, -4.298], [-4.156, 2.078, -2.695], [-4.156, 6.233, -2.695], [0.0, 2.078, -2.695], [-4.156, 4.156, -1.348], [0.0, 0.0, -1.348], [0.0, 4.156, -1.348], [-6.233, 4.156, 0.0], [2.078, 4.156, 0.0], [-2.078, 4.156, 0.0], [-2.078, 6.233, 1.603], [-6.233, 6.233, 1.603], [-2.078, 2.078, 1.603], [-4.156, 2.078, 3.206], [-4.156, 6.233, 3.206], [0.0, 2.078, 3.206], [-4.156, 4.156, 4.554], [0.0, 0.0, 4.554], [0.0, 4.156, 4.554], [-6.226, 4.098, 5.929], [2.079, 4.161, 5.849], [-2.088, 4.139, 5.925], [2.06, 2.093, 7.431], [-2.221, 2.017, 7.508], [-1.955, 6.18, 7.608], [-0.03, 2.15, 8.994], [-4.194, 6.43, 9.058], [-4.114, 2.25, 9.278], [-0.24, 4.229, 10.266], [-8.044, 4.307, 10.351], [-4.217, 5.665, 11.36], [-2.326, 4.218, 11.67], [-5.971, 3.824, 11.737], [0.995, 3.121, 12.206], [-1.21, 1.024, 12.207], [-3.753, 7.775, 13.337], [-2.749, 2.555, 13.36], [-5.848, 5.716, 13.385], [-0.608, 4.684, 13.382], [-3.276, 5.233, 14.093], [-5.344, 3.131, 14.168], [-0.166, 2.124, 14.206], [1.91, 4.203, 14.259], [-1.758, 3.702, 14.94], [-6.961, 4.749, 14.952], [-4.877, 6.83, 14.963], [0.313, 5.787, 14.977], [-3.479, 3.359, 15.289], [-1.409, 5.422, 15.294], [-0.342, 0.218, 15.326], [1.727, 2.297, 15.34], [-5.054, 4.925, 16.112], [-2.974, 6.998, 16.113], [-1.94, 1.815, 16.132], [0.132, 3.888, 16.135], [2.697, 3.41, 16.992], [-4.584, 2.377, 16.973], [0.614, 1.333, 16.988], [-2.508, 4.455, 16.967], [1.102, 5.002, 17.797], [-6.168, 3.96, 17.784], [-0.978, 2.924, 17.796], [-4.089, 6.037, 17.785], [-0.609, 4.634, 18.149], [-3.717, 7.743, 18.147], [-2.686, 2.556, 18.148], [-5.796, 5.665, 18.147], [-2.193, 6.218, 18.952], [-1.152, 1.023, 18.956], [-4.27, 4.14, 18.951], [0.925, 3.101, 18.957], [-4.834, 6.782, 19.804], [0.361, 5.744, 19.806], [-6.911, 4.704, 19.809], [-1.717, 3.665, 19.806], [1.89, 4.214, 20.616], [-5.385, 3.177, 20.608], [-0.186, 2.135, 20.614], [-3.309, 5.254, 20.612], [0.182, 3.844, 20.971], [-2.938, 6.96, 20.969], [-1.895, 1.766, 20.971], [-5.014, 4.884, 20.97], [-1.409, 5.431, 21.766], [-0.366, 0.236, 21.792], [-3.482, 3.352, 21.775], [1.711, 2.319, 21.791]]}, "structure_relaxed_in_r2scan": {"lattice_angstrom": [[4.156, 4.156, 0.0], [-8.311, 4.156, 0.0], [-0.011, -2.384, 38.999]], "species": ["V", "V", "V", "V", "B", "B", "B", "B", "B", "B", "B", "B", "V", "V", "V", "V", "V", "V", "V", "In", "As", "As", "As", "As", "In", "In", "In", "As", "As", "As", "Al", "Al", "Al", "As", "As", "As", "In", "In", "In", "As", "As", "As", "Al", "Al", "Al", "As", "As", "As", "In", "In", "In", "As", "As", "As", "Al", "Al", "Al", "As", "As", "As", "In", "In", "In", "As", "As", "As", "Al", "Al", "Al", "As", "As", "As", "As", "V", "V", "V", "V", "V", "V", "V", "V", "B", "B", "B", "B", "B", "B", "B", "B", "V", "V", "V", "V", "V", "V", "V", "V", "B", "B", "B", "B", "B", "B", "B", "B", "V", "V", "V", "V", "V", "V", "V", "V", "B", "B", "B", "B", "B", "B", "B", "B", "V", "V", "V", "V"], "cartesian_positions_angstrom": [[0.109, 0.073, -16.386], [2.202, 2.137, -16.386], [-0.907, 5.252, -16.383], [-2.996, 3.188, -16.375], [-2.491, 6.821, -15.598], [-4.579, 4.755, -15.588], [0.618, 3.716, -15.587], [-1.482, 1.663, -15.569], [-6.29, 4.394, -15.235], [-4.212, 6.465, -15.226], [0.995, 5.421, -15.216], [-1.085, 3.358, -15.217], [-4.76, 2.826, -14.499], [2.501, 3.915, -14.466], [0.375, 1.839, -14.414], [-2.661, 4.961, -14.409], [-5.337, 5.506, -13.653], [-0.086, 4.43, -13.621], [-2.306, 2.508, -13.624], [-3.146, 7.496, -13.124], [-3.997, 3.944, -12.38], [1.479, 2.87, -12.366], [-1.036, 0.961, -12.281], [-1.605, 4.646, -11.746], [-6.236, 5.58, -10.125], [-2.132, 6.836, -10.148], [-2.002, 2.452, -10.16], [0.016, 6.274, -8.653], [-4.173, 6.229, -8.604], [0.035, 2.093, -8.551], [-4.108, 4.166, -7.24], [-0.046, -0.007, -7.234], [0.042, 4.191, -7.262], [-6.23, 4.15, -5.921], [2.07, 4.162, -5.879], [-2.036, 4.166, -5.907], [-2.078, 6.233, -4.298], [-6.233, 6.233, -4.298], [-2.078, 2.078, -4.298], [-4.156, 2.078, -2.695], [-4.156, 6.233, -2.695], [0.0, 2.078, -2.695], [-4.156, 4.156, -1.348], [0.0, 0.0, -1.348], [0.0, 4.156, -1.348], [-6.233, 4.156, 0.0], [2.078, 4.156, 0.0], [-2.078, 4.156, 0.0], [-2.078, 6.233, 1.603], [-6.233, 6.233, 1.603], [-2.078, 2.078, 1.603], [-4.156, 2.078, 3.206], [-4.156, 6.233, 3.206], [0.0, 2.078, 3.206], [-4.156, 4.156, 4.554], [0.0, 0.0, 4.554], [0.0, 4.156, 4.554], [-6.229, 4.112, 5.93], [2.08, 4.152, 5.847], [-2.081, 4.128, 5.926], [2.063, 2.104, 7.448], [-2.206, 1.998, 7.512], [-1.942, 6.181, 7.588], [-0.024, 2.152, 9.034], [-4.17, 6.466, 9.046], [-4.105, 2.269, 9.262], [-0.276, 4.262, 10.264], [-7.985, 4.303, 10.397], [-4.27, 5.697, 11.348], [-2.365, 4.269, 11.682], [-5.92, 3.753, 11.755], [0.997, 3.144, 12.206], [-1.232, 1.018, 12.206], [-3.758, 7.805, 13.328], [-2.713, 2.539, 13.345], [-5.879, 5.711, 13.376], [-0.605, 4.654, 13.363], [-3.289, 5.251, 14.08], [-5.368, 3.155, 14.197], [-0.166, 2.117, 14.204], [1.906, 4.209, 14.269], [-1.764, 3.706, 14.941], [-6.97, 4.751, 14.96], [-4.88, 6.826, 14.95], [0.303, 5.796, 14.963], [-3.476, 3.361, 15.258], [-1.412, 5.42, 15.271], [-0.343, 0.212, 15.326], [1.731, 2.295, 15.338], [-5.06, 4.925, 16.101], [-2.982, 6.997, 16.097], [-1.946, 1.814, 16.12], [0.127, 3.89, 16.123], [2.696, 3.409, 16.987], [-4.577, 2.371, 16.961], [0.617, 1.329, 16.984], [-2.507, 4.454, 16.957], [1.099, 5.002, 17.779], [-6.174, 3.96, 17.769], [-0.981, 2.922, 17.78], [-4.094, 6.037, 17.77], [-0.608, 4.631, 18.135], [-3.718, 7.741, 18.13], [-2.687, 2.554, 18.133], [-5.798, 5.665, 18.132], [-2.198, 6.214, 18.938], [-1.158, 1.02, 18.941], [-4.276, 4.14, 18.935], [0.919, 3.099, 18.938], [-4.833, 6.78, 19.784], [0.365, 5.74, 19.796], [-6.909, 4.701, 19.79], [-1.719, 3.665, 19.794], [1.89, 4.208, 20.6], [-5.39, 3.175, 20.586], [-0.184, 2.129, 20.598], [-3.313, 5.251, 20.592], [0.186, 3.84, 20.956], [-2.936, 6.958, 20.952], [-1.892, 1.759, 20.954], [-5.015, 4.88, 20.953], [-1.42, 5.429, 21.746], [-0.366, 0.229, 21.772], [-3.488, 3.355, 21.748], [1.709, 2.313, 21.764]]}}, {"contact_face": "(010)", "contact_strains_percent": [-0.7, -3.0], "area_angstrom2": 69.1, "formula": "Al16As36B64In17V64", "electron_barrier_eV": 0.25, "hole_barrier_eV": 1.11, "interface_energy_J_per_m2": 2.17, "k_mesh": [4, 4, 1], "largest_force_eV_per_angstrom": 0.073, "relaxation_settled": true, "thickest_mixed_layer_angstrom": 0.0, "contact_atoms": 128, "contact_atoms_over_3.6_angstrom_from_the_semiconductors": 97, "structure_from_the_learned_potential": {"lattice_angstrom": [[8.311, 0.0, 0.0], [0.0, 8.311, 0.0], [4.154, 2.052, 41.597]], "species": ["V", "V", "V", "V", "V", "V", "V", "V", "B", "B", "B", "B", "B", "B", "B", "B", "B", "B", "B", "B", "B", "B", "B", "B", "V", "V", "V", "V", "V", "V", "V", "V", "As", "As", "As", "As", "In", "In", "In", "In", "As", "As", "As", "As", "In", "Al", "Al", "Al", "Al", "As", "As", "As", "As", "In", "In", "In", "In", "As", "As", "As", "As", "Al", "Al", "Al", "Al", "As", "As", "As", "As", "In", "In", "In", "In", "As", "As", "As", "As", "Al", "Al", "Al", "Al", "As", "As", "As", "As", "In", "In", "In", "In", "As", "As", "As", "As", "Al", "Al", "Al", "Al", "As", "As", "As", "As", "V", "V", "V", "V", "V", "V", "V", "V", "B", "B", "B", "B", "B", "B", "B", "B", "B", "B", "B", "B", "B", "B", "B", "B", "V", "V", "V", "V", "V", "V", "V", "V", "V", "V", "V", "V", "V", "V", "V", "V", "B", "B", "B", "B", "B", "B", "B", "B", "B", "B", "B", "B", "B", "B", "B", "B", "V", "V", "V", "V", "V", "V", "V", "V", "V", "V", "V", "V", "V", "V", "V", "V", "B", "B", "B", "B", "B", "B", "B", "B", "B", "B", "B", "B", "B", "B", "B", "B", "V", "V", "V", "V", "V", "V", "V", "V"], "cartesian_positions_angstrom": [[7.271, 1.045, -16.055], [5.189, 3.118, -16.055], [3.116, 1.045, -16.054], [1.033, 3.118, -16.054], [1.036, 7.275, -16.046], [5.192, 7.275, -16.048], [3.113, 5.198, -16.046], [7.269, 5.199, -16.048], [5.185, 5.198, -15.335], [7.277, 7.276, -15.335], [7.272, 3.113, -15.334], [5.19, 1.05, -15.334], [3.122, 7.277, -15.333], [1.028, 5.197, -15.333], [1.032, 1.048, -15.333], [3.118, 3.115, -15.333], [6.228, 4.147, -14.44], [6.234, 0.015, -14.44], [2.078, 0.015, -14.436], [2.073, 4.147, -14.435], [4.154, 2.082, -14.388], [8.309, 2.082, -14.388], [4.154, 6.237, -14.348], [-0.003, 6.238, -14.348], [6.232, 6.234, -13.653], [2.076, 6.235, -13.66], [4.162, 4.151, -13.634], [4.159, 0.007, -13.637], [8.303, 0.009, -13.636], [8.305, 4.154, -13.635], [2.076, 2.08, -13.634], [6.232, 2.08, -13.618], [2.083, 4.292, -12.037], [2.066, 8.188, -12.046], [6.24, 4.305, -11.982], [6.221, 8.177, -11.993], [8.32, 2.09, -11.466], [4.138, 2.087, -11.464], [2.089, 6.244, -10.219], [6.246, 6.247, -10.153], [3.642, 2.084, -8.766], [0.522, 2.082, -8.766], [0.035, 6.24, -8.626], [4.141, 6.24, -8.627], [6.237, 2.082, -8.295], [0.108, 0.006, -7.314], [0.108, 4.161, -7.317], [4.058, 8.319, -7.318], [4.058, 4.162, -7.318], [6.237, 0.058, -6.041], [6.238, 4.102, -6.04], [2.084, -0.002, -5.88], [2.084, 4.158, -5.881], [6.233, 6.233, -4.298], [6.233, 2.078, -4.298], [2.078, 6.233, -4.298], [2.078, 2.078, -4.298], [0.0, 6.233, -2.695], [0.0, 2.078, -2.695], [4.156, 6.233, -2.695], [4.156, 2.078, -2.695], [0.0, 0.0, -1.348], [0.0, 4.156, -1.348], [4.156, 8.311, -1.348], [4.156, 4.156, -1.348], [6.233, 0.0, 0.0], [6.233, 4.156, 0.0], [2.078, 0.0, 0.0], [2.078, 4.156, 0.0], [6.233, 6.233, 1.603], [6.233, 2.078, 1.603], [2.078, 6.233, 1.603], [2.078, 2.078, 1.603], [0.0, 6.233, 3.206], [0.0, 2.078, 3.206], [4.156, 6.233, 3.206], [4.156, 2.078, 3.206], [0.0, 0.0, 4.554], [0.0, 4.156, 4.554], [4.156, 8.311, 4.554], [4.156, 4.156, 4.554], [6.233, -0.005, 5.913], [6.233, 4.15, 5.913], [2.077, -0.005, 5.913], [2.077, 4.15, 5.913], [6.228, 6.228, 7.499], [2.072, 6.228, 7.499], [6.228, 2.073, 7.499], [2.072, 2.073, 7.499], [4.152, 6.219, 9.12], [8.307, 6.219, 9.12], [8.307, 2.064, 9.12], [4.152, 2.064, 9.12], [4.158, 4.141, 10.433], [0.003, 8.297, 10.433], [4.158, 8.297, 10.433], [0.003, 4.141, 10.433], [2.077, 4.13, 11.852], [6.232, 4.13, 11.852], [2.077, 8.286, 11.852], [6.232, 8.286, 11.852], [-0.001, 4.133, 13.416], [-0.001, 8.289, 13.416], [4.155, 8.289, 13.416], [4.155, 4.133, 13.416], [6.232, 6.21, 13.448], [6.232, 2.054, 13.448], [2.076, 2.054, 13.448], [2.076, 6.21, 13.448], [8.309, 6.211, 14.12], [4.154, 2.056, 14.12], [8.309, 2.056, 14.12], [4.154, 6.211, 14.12], [6.231, 8.289, 14.236], [2.076, 8.289, 14.236], [2.076, 4.134, 14.236], [6.231, 4.134, 14.236], [7.278, 3.089, 15.12], [7.278, 7.244, 15.12], [3.122, 7.244, 15.12], [3.122, 3.089, 15.12], [1.029, 1.024, 15.121], [5.184, 1.024, 15.121], [1.029, 5.18, 15.121], [5.184, 5.18, 15.121], [1.034, 7.248, 15.838], [1.034, 3.092, 15.838], [5.19, 3.092, 15.838], [5.19, 7.248, 15.838], [7.272, 1.02, 15.838], [7.272, 5.175, 15.838], [3.117, 1.02, 15.838], [3.117, 5.175, 15.838], [3.113, 3.095, 17.48], [1.036, 1.017, 17.48], [3.113, 7.251, 17.48], [1.036, 5.173, 17.48], [7.268, 3.095, 17.48], [5.191, 1.017, 17.48], [7.268, 7.251, 17.48], [5.191, 5.173, 17.48], [1.036, 3.095, 18.176], [7.269, 1.016, 18.176], [1.036, 7.251, 18.176], [7.269, 5.172, 18.176], [5.192, 3.095, 18.176], [3.113, 1.016, 18.176], [5.192, 7.251, 18.176], [3.113, 5.172, 18.176], [2.074, 2.056, 19.175], [8.308, 8.289, 19.175], [2.074, 6.212, 19.175], [8.308, 4.134, 19.175], [6.23, 2.056, 19.175], [4.152, 8.289, 19.175], [6.23, 6.212, 19.175], [4.152, 4.134, 19.175], [8.308, 2.056, 19.87], [6.23, 8.289, 19.871], [8.308, 6.212, 19.87], [6.23, 4.134, 19.871], [4.152, 2.056, 19.87], [2.074, 8.289, 19.871], [4.152, 6.212, 19.87], [2.074, 4.134, 19.871], [2.073, 2.056, 21.512], [8.307, 8.289, 21.513], [2.073, 6.212, 21.512], [8.307, 4.134, 21.512], [6.229, 2.056, 21.513], [4.151, 8.289, 21.513], [6.229, 6.212, 21.513], [4.151, 4.134, 21.512], [8.307, 2.055, 22.208], [6.229, 8.289, 22.209], [8.307, 6.212, 22.208], [6.229, 4.133, 22.207], [4.152, 2.055, 22.208], [2.074, 8.289, 22.209], [4.152, 6.212, 22.208], [2.074, 4.133, 22.207], [1.035, 1.017, 23.208], [7.267, 7.25, 23.209], [1.034, 5.173, 23.206], [7.268, 3.094, 23.206], [5.191, 1.017, 23.209], [3.112, 7.25, 23.208], [5.19, 5.173, 23.206], [3.112, 3.094, 23.206], [7.268, 1.016, 23.905], [5.19, 7.25, 23.905], [7.267, 5.172, 23.902], [5.19, 3.095, 23.902], [3.112, 1.017, 23.904], [1.034, 7.25, 23.904], [3.112, 5.172, 23.9], [1.034, 3.095, 23.901]]}, "structure_relaxed_in_r2scan": {"lattice_angstrom": [[8.311, 0.0, 0.0], [0.0, 8.311, 0.0], [4.153, 2.019, 41.59]], "species": ["V", "V", "V", "V", "V", "V", "V", "V", "B", "B", "B", "B", "B", "B", "B", "B", "B", "B", "B", "B", "B", "B", "B", "B", "V", "V", "V", "V", "V", "V", "V", "V", "As", "As", "As", "As", "In", "In", "In", "In", "As", "As", "As", "As", "In", "Al", "Al", "Al", "Al", "As", "As", "As", "As", "In", "In", "In", "In", "As", "As", "As", "As", "Al", "Al", "Al", "Al", "As", "As", "As", "As", "In", "In", "In", "In", "As", "As", "As", "As", "Al", "Al", "Al", "Al", "As", "As", "As", "As", "In", "In", "In", "In", "As", "As", "As", "As", "Al", "Al", "Al", "Al", "As", "As", "As", "As", "V", "V", "V", "V", "V", "V", "V", "V", "B", "B", "B", "B", "B", "B", "B", "B", "B", "B", "B", "B", "B", "B", "B", "B", "V", "V", "V", "V", "V", "V", "V", "V", "V", "V", "V", "V", "V", "V", "V", "V", "B", "B", "B", "B", "B", "B", "B", "B", "B", "B", "B", "B", "B", "B", "B", "B", "V", "V", "V", "V", "V", "V", "V", "V", "V", "V", "V", "V", "V", "V", "V", "V", "B", "B", "B", "B", "B", "B", "B", "B", "B", "B", "B", "B", "B", "B", "B", "B", "V", "V", "V", "V", "V", "V", "V", "V"], "cartesian_positions_angstrom": [[7.274, 1.083, -16.039], [5.189, 3.152, -16.036], [3.12, 1.085, -16.044], [1.03, 3.151, -16.039], [1.039, 7.312, -16.044], [5.196, 7.309, -16.042], [3.112, 5.23, -16.042], [7.266, 5.227, -16.042], [5.185, 5.231, -15.325], [7.278, 7.308, -15.334], [7.274, 3.149, -15.308], [5.188, 1.085, -15.316], [3.123, 7.314, -15.337], [1.027, 5.229, -15.33], [1.033, 1.085, -15.322], [3.122, 3.152, -15.312], [6.224, 4.182, -14.407], [6.237, 0.049, -14.412], [2.083, 0.058, -14.427], [2.068, 4.178, -14.415], [4.156, 2.116, -14.355], [8.308, 2.113, -14.359], [4.153, 6.274, -14.364], [-0.005, 6.273, -14.362], [6.226, 6.274, -13.66], [2.075, 6.274, -13.674], [4.152, 4.215, -13.595], [4.147, 0.029, -13.621], [8.316, 0.03, -13.618], [8.308, 4.213, -13.601], [2.075, 2.115, -13.612], [6.234, 2.105, -13.595], [2.06, 4.469, -11.973], [2.085, 8.153, -12.015], [6.222, 4.448, -11.978], [6.238, 8.243, -12.117], [8.396, 2.212, -11.548], [4.056, 2.21, -11.549], [2.078, 6.323, -10.033], [6.233, 6.324, -10.033], [3.822, 2.077, -8.785], [0.345, 2.071, -8.779], [0.013, 6.217, -8.476], [4.144, 6.221, -8.476], [6.238, 1.082, -9.374], [0.052, 0.04, -7.269], [0.007, 4.066, -7.289], [4.104, 8.353, -7.271], [4.152, 4.071, -7.288], [6.232, 0.032, -5.941], [6.235, 4.126, -5.925], [2.078, 0.013, -5.867], [2.08, 4.133, -5.91], [6.233, 6.233, -4.298], [6.233, 2.078, -4.298], [2.078, 6.233, -4.298], [2.078, 2.078, -4.298], [0.0, 6.233, -2.695], [0.0, 2.078, -2.695], [4.156, 6.233, -2.695], [4.156, 2.078, -2.695], [0.0, 0.0, -1.348], [0.0, 4.156, -1.348], [4.156, 8.311, -1.348], [4.156, 4.156, -1.348], [6.233, 0.0, 0.0], [6.233, 4.156, 0.0], [2.078, 0.0, 0.0], [2.078, 4.156, 0.0], [6.233, 6.233, 1.603], [6.233, 2.078, 1.603], [2.078, 6.233, 1.603], [2.078, 2.078, 1.603], [0.0, 6.233, 3.206], [0.0, 2.078, 3.206], [4.156, 6.233, 3.206], [4.156, 2.078, 3.206], [0.0, 0.0, 4.554], [0.0, 4.156, 4.554], [4.156, 8.311, 4.554], [4.156, 4.156, 4.554], [6.233, -0.004, 5.907], [6.233, 4.151, 5.907], [2.078, -0.004, 5.907], [2.078, 4.151, 5.907], [6.232, 6.228, 7.511], [2.077, 6.228, 7.511], [6.232, 2.073, 7.511], [2.077, 2.073, 7.511], [4.154, 6.225, 9.109], [8.31, 6.226, 9.109], [8.31, 2.07, 9.109], [4.154, 2.07, 9.109], [4.154, 4.147, 10.43], [-0.002, 8.303, 10.43], [4.154, 8.303, 10.43], [-0.002, 4.148, 10.43], [2.076, 4.136, 11.816], [6.232, 4.136, 11.815], [2.076, 8.291, 11.816], [6.232, 8.292, 11.816], [-0.003, 4.134, 13.43], [-0.003, 8.29, 13.43], [4.153, 8.29, 13.43], [4.153, 4.135, 13.429], [6.228, 6.214, 13.442], [6.229, 2.06, 13.442], [2.073, 2.059, 13.442], [2.072, 6.214, 13.442], [8.307, 6.213, 14.132], [4.151, 2.058, 14.132], [8.307, 2.058, 14.132], [4.151, 6.213, 14.132], [6.229, 8.292, 14.24], [2.074, 8.292, 14.24], [2.074, 4.136, 14.241], [6.229, 4.136, 14.241], [7.277, 3.09, 15.123], [7.277, 7.246, 15.122], [3.121, 7.246, 15.121], [3.121, 3.09, 15.122], [1.026, 1.025, 15.121], [5.182, 1.026, 15.122], [1.026, 5.181, 15.122], [5.182, 5.181, 15.122], [1.036, 7.252, 15.843], [1.036, 3.096, 15.844], [5.192, 3.096, 15.844], [5.192, 7.252, 15.844], [7.266, 1.019, 15.843], [7.266, 5.175, 15.844], [3.111, 1.019, 15.843], [3.111, 5.175, 15.844], [3.112, 3.096, 17.492], [1.035, 1.019, 17.492], [3.112, 7.251, 17.492], [1.034, 5.174, 17.492], [7.268, 3.096, 17.492], [5.19, 1.019, 17.492], [7.267, 7.251, 17.492], [5.19, 5.174, 17.492], [1.035, 3.096, 18.184], [7.267, 1.018, 18.183], [1.035, 7.252, 18.183], [7.267, 5.174, 18.184], [5.191, 3.096, 18.184], [3.112, 1.018, 18.183], [5.19, 7.252, 18.183], [3.112, 5.174, 18.184], [2.073, 2.057, 19.183], [8.307, 8.291, 19.181], [2.074, 6.213, 19.183], [8.307, 4.135, 19.182], [6.229, 2.057, 19.183], [4.151, 8.291, 19.18], [6.229, 6.213, 19.183], [4.151, 4.135, 19.181], [8.306, 2.057, 19.878], [6.229, 8.291, 19.881], [8.307, 6.213, 19.878], [6.229, 4.135, 19.881], [4.151, 2.057, 19.878], [2.073, 8.29, 19.881], [4.151, 6.212, 19.878], [2.073, 4.135, 19.881], [2.073, 2.057, 21.517], [8.307, 8.29, 21.516], [2.073, 6.212, 21.516], [8.307, 4.135, 21.517], [6.229, 2.058, 21.517], [4.151, 8.29, 21.515], [6.229, 6.212, 21.518], [4.151, 4.135, 21.517], [8.308, 2.057, 22.213], [6.229, 8.29, 22.212], [8.306, 6.212, 22.214], [6.229, 4.135, 22.213], [4.151, 2.057, 22.213], [2.073, 8.29, 22.214], [4.15, 6.213, 22.214], [2.073, 4.135, 22.214], [1.035, 1.018, 23.212], [7.267, 7.252, 23.21], [1.034, 5.174, 23.212], [7.268, 3.097, 23.211], [5.19, 1.018, 23.21], [3.112, 7.252, 23.21], [5.189, 5.174, 23.212], [3.112, 3.095, 23.212], [7.267, 1.019, 23.903], [5.19, 7.251, 23.905], [7.268, 5.174, 23.909], [5.19, 3.097, 23.907], [3.112, 1.018, 23.906], [1.034, 7.25, 23.906], [3.112, 5.173, 23.909], [1.035, 3.096, 23.908]]}}, {"contact_face": "(010)", "contact_strains_percent": [-0.7, -3.0], "area_angstrom2": 86.3, "formula": "Al19As40B80In20V81", "electron_barrier_eV": 0.81, "hole_barrier_eV": 0.55, "interface_energy_J_per_m2": 2.25, "depth_of_the_deepest_atom_whose_bonding_differs_from_the_bulks_angstrom": 4.4, "k_mesh": [4, 4, 1], "largest_force_eV_per_angstrom": 0.076, "relaxation_settled": true, "thickest_mixed_layer_angstrom": 0.0, "contact_atoms": 161, "contact_atoms_over_3.6_angstrom_from_the_semiconductors": 112, "structure_from_the_learned_potential": {"lattice_angstrom": [[4.156, 8.311, 0.0], [-8.311, 4.156, 0.0], [5.555, 3.304, 39.312]], "species": ["V", "V", "V", "V", "V", "V", "V", "V", "V", "V", "B", "B", "B", "B", "B", "B", "B", "B", "B", "B", "B", "B", "B", "B", "B", "B", "B", "B", "B", "B", "V", "V", "V", "V", "V", "V", "V", "V", "V", "V", "As", "As", "As", "As", "As", "In", "In", "In", "In", "As", "As", "As", "As", "As", "In", "Al", "Al", "Al", "Al", "Al", "As", "As", "As", "As", "As", "In", "In", "In", "In", "In", "As", "As", "As", "As", "As", "Al", "Al", "Al", "Al", "Al", "As", "As", "As", "As", "As", "In", "In", "In", "In", "In", "As", "As", "As", "As", "As", "Al", "Al", "Al", "Al", "Al", "As", "As", "As", "As", "As", "In", "In", "In", "In", "In", "As", "As", "As", "Al", "Al", "Al", "Al", "V", "As", "As", "V", "V", "V", "V", "V", "V", "V", "V", "V", "V", "B", "B", "B", "B", "B", "B", "B", "B", "B", "B", "B", "B", "B", "B", "B", "B", "B", "B", "B", "B", "V", "V", "V", "V", "V", "V", "V", "V", "V", "V", "V", "V", "V", "V", "V", "V", "V", "V", "V", "V", "B", "B", "B", "B", "B", "B", "B", "B", "B", "B", "B", "B", "B", "B", "B", "B", "B", "B", "B", "B", "V", "V", "V", "V", "V", "V", "V", "V", "V", "V", "V", "V", "V", "V", "V", "V", "V", "V", "V", "V", "B", "B", "B", "B", "B", "B", "B", "B", "B", "B", "B", "B", "B", "B", "B", "B", "B", "B", "B", "B", "V", "V", "V", "V", "V", "V", "V", "V", "V", "V"], "cartesian_positions_angstrom": [[-4.234, 11.082, -15.592], [-5.469, 2.35, -15.583], [0.362, 1.528, -15.586], [-4.64, 8.168, -15.56], [-5.039, 5.26, -15.566], [1.17, 7.35, -15.553], [-2.554, 1.944, -15.565], [0.762, 4.44, -15.55], [-1.729, 7.749, -15.538], [-2.142, 4.849, -15.531], [-2.985, 9.414, -14.88], [-6.714, 4.012, -14.914], [-1.301, 0.29, -14.874], [2.413, 5.687, -14.86], [-6.284, 6.924, -14.875], [-0.066, 9.01, -14.844], [-0.884, 3.183, -14.849], [-3.813, 3.591, -14.846], [-3.393, 6.499, -14.804], [-0.485, 6.1, -14.791], [2.636, 7.161, -13.946], [-2.805, 10.87, -13.95], [-6.484, 5.448, -13.924], [-3.193, 7.966, -13.915], [-3.615, 5.03, -13.889], [-0.679, 4.627, -13.888], [2.217, 4.234, -13.881], [-0.272, 7.573, -13.881], [-4.025, 2.145, -13.895], [-1.058, 1.73, -13.905], [-4.445, 9.646, -13.234], [0.194, 0.085, -13.232], [-1.558, 9.265, -13.181], [1.432, 8.857, -13.163], [0.993, 5.925, -13.122], [0.616, 2.933, -13.208], [-4.89, 6.709, -13.132], [-5.332, 3.734, -13.196], [-2.34, 3.329, -13.163], [-1.957, 6.294, -13.051], [2.844, 7.261, -11.702], [-0.24, 7.754, -11.682], [-3.317, 8.139, -11.662], [-0.583, 4.474, -11.688], [-3.787, 4.858, -11.689], [-6.31, 6.738, -10.406], [2.136, 5.451, -9.808], [-2.144, 1.966, -10.521], [-1.915, 10.743, -10.586], [-4.361, 6.252, -8.516], [0.025, 6.254, -8.42], [-3.908, 10.388, -8.666], [-0.072, 2.047, -8.762], [-4.144, 2.102, -8.703], [-2.136, 6.299, -9.872], [-4.194, 4.117, -7.261], [-4.094, 8.356, -7.222], [0.021, -0.0, -7.34], [-0.056, 4.072, -7.244], [0.034, 8.416, -7.23], [-6.257, 4.154, -5.909], [-6.238, 8.318, -5.928], [2.125, 8.322, -5.925], [-2.119, 4.145, -5.899], [-2.036, 8.312, -5.878], [-2.078, 10.389, -4.298], [-6.233, 6.233, -4.298], [2.078, 6.233, -4.298], [-2.078, 2.078, -4.298], [-2.078, 6.233, -4.298], [-4.156, 2.078, -2.695], [-4.156, 6.233, -2.695], [-4.156, 10.389, -2.695], [0.0, 2.078, -2.695], [0.0, 6.233, -2.695], [-4.156, 4.156, -1.348], [-4.156, 8.311, -1.348], [0.0, 0.0, -1.348], [0.0, 4.156, -1.348], [0.0, 8.311, -1.348], [-6.233, 4.156, 0.0], [-6.233, 8.311, 0.0], [2.078, 8.311, 0.0], [-2.078, 4.156, 0.0], [-2.078, 8.311, 0.0], [-2.078, 10.389, 1.603], [-6.233, 6.233, 1.603], [2.078, 6.233, 1.603], [-2.078, 2.078, 1.603], [-2.078, 6.233, 1.603], [-4.156, 2.078, 3.206], [-4.156, 6.233, 3.206], [-4.156, 10.389, 3.206], [0.0, 2.078, 3.206], [0.0, 6.233, 3.206], [-4.156, 4.156, 4.554], [-4.156, 8.311, 4.554], [0.0, 0.0, 4.554], [0.0, 4.156, 4.554], [0.0, 8.311, 4.554], [-6.244, 4.158, 5.844], [-6.256, 8.313, 6.001], [2.079, 8.305, 5.863], [-2.048, 4.198, 6.04], [-2.069, 8.246, 5.878], [-2.193, 10.366, 7.364], [-1.594, 2.016, 7.486], [-1.294, 6.324, 7.563], [-6.543, 6.161, 7.562], [1.815, 6.31, 7.571], [0.737, 9.741, 9.839], [-2.345, 7.581, 9.971], [-3.193, 4.639, 9.993], [-0.436, 1.251, 9.929], [-5.966, 5.032, 10.004], [3.161, 6.734, 9.99], [-2.246, 10.49, 9.979], [0.277, 6.935, 10.034], [-5.491, 7.895, 10.071], [-0.149, 4.293, 10.092], [-1.832, 2.957, 11.59], [-4.665, 3.322, 11.612], [-4.219, 6.328, 11.627], [-3.843, 9.158, 11.633], [-3.453, 12.108, 11.644], [1.12, 2.582, 11.665], [1.531, 5.442, 11.658], [-1.4, 5.871, 11.668], [1.938, 8.355, 11.652], [-0.928, 8.778, 11.667], [-5.92, 5.041, 12.332], [-0.549, 1.304, 12.342], [0.291, 7.105, 12.348], [3.212, 6.689, 12.358], [-2.196, 10.433, 12.359], [-0.142, 4.209, 12.412], [-3.041, 4.614, 12.414], [-5.511, 7.947, 12.417], [0.71, 10.011, 12.443], [-2.603, 7.536, 12.447], [-0.347, 2.748, 13.317], [-6.136, 3.582, 13.308], [-5.72, 6.485, 13.318], [3.412, 8.155, 13.324], [-3.238, 3.16, 13.336], [0.081, 5.658, 13.34], [-5.303, 9.4, 13.335], [-2.401, 8.994, 13.343], [-2.828, 6.072, 13.352], [0.505, 8.555, 13.349], [-7.39, 5.247, 14.023], [-4.49, 4.825, 14.036], [1.754, 6.899, 14.037], [-3.65, 10.648, 14.037], [-1.984, 1.502, 14.047], [1.332, 3.991, 14.048], [-1.584, 4.405, 14.053], [-1.155, 7.318, 14.053], [-0.748, 10.231, 14.055], [-4.067, 7.738, 14.06], [-2.406, 8.984, 15.691], [-6.147, 3.582, 15.679], [3.414, 8.152, 15.679], [0.504, 8.567, 15.688], [-5.731, 6.489, 15.682], [-0.328, 2.748, 15.683], [-3.239, 3.164, 15.689], [-5.314, 9.399, 15.686], [0.087, 5.657, 15.686], [-2.823, 6.073, 15.691], [-3.653, 10.646, 16.379], [-7.393, 5.242, 16.375], [-1.99, 1.501, 16.381], [-0.744, 10.229, 16.383], [1.334, 3.994, 16.38], [-1.575, 4.41, 16.383], [-4.486, 4.826, 16.38], [1.751, 6.904, 16.378], [-1.16, 7.319, 16.384], [-4.07, 7.735, 16.385], [-3.861, 9.191, 17.382], [-3.445, 12.1, 17.378], [1.96, 8.358, 17.38], [-0.951, 8.774, 17.383], [1.126, 2.54, 17.379], [-1.782, 2.956, 17.381], [-4.694, 3.373, 17.381], [1.542, 5.45, 17.38], [-1.367, 5.865, 17.382], [-4.278, 6.28, 17.381], [3.205, 6.698, 18.076], [-0.535, 1.294, 18.076], [0.712, 10.022, 18.076], [-2.199, 10.439, 18.075], [-0.12, 4.203, 18.076], [-3.031, 4.618, 18.076], [-5.94, 5.035, 18.076], [0.297, 7.113, 18.075], [-2.614, 7.528, 18.076], [-5.524, 7.944, 18.076], [-3.862, 9.193, 19.716], [-3.446, 12.102, 19.719], [1.96, 8.36, 19.718], [-0.95, 8.777, 19.716], [1.125, 2.541, 19.719], [-1.782, 2.956, 19.719], [-4.693, 3.374, 19.718], [1.543, 5.451, 19.717], [-1.366, 5.865, 19.715], [-4.279, 6.282, 19.716], [3.205, 6.698, 20.416], [-0.536, 1.294, 20.422], [0.714, 10.021, 20.414], [-2.199, 10.439, 20.412], [-0.12, 4.201, 20.413], [-3.032, 4.618, 20.41], [-5.943, 5.035, 20.417], [0.299, 7.112, 20.408], [-2.616, 7.529, 20.405], [-5.526, 7.944, 20.412], [-5.316, 9.4, 21.412], [3.413, 8.152, 21.422], [0.506, 8.567, 21.41], [-2.406, 8.984, 21.404], [-0.328, 2.747, 21.42], [-3.237, 3.164, 21.412], [-6.148, 3.582, 21.416], [0.089, 5.657, 21.406], [-2.824, 6.074, 21.403], [-5.734, 6.49, 21.415], [1.752, 6.906, 22.111], [-1.988, 1.5, 22.12], [-0.743, 10.231, 22.104], [-3.652, 10.649, 22.112], [-1.577, 4.408, 22.102], [-4.487, 4.829, 22.107], [-7.394, 5.244, 22.126], [-1.157, 7.321, 22.09], [-4.07, 7.739, 22.098], [1.333, 3.996, 22.111]]}, "structure_relaxed_in_r2scan": {"lattice_angstrom": [[4.156, 8.311, 0.0], [-8.311, 4.156, 0.0], [5.532, 3.31, 39.318]], "species": ["V", "V", "V", "V", "V", "V", "V", "V", "V", "V", "B", "B", "B", "B", "B", "B", "B", "B", "B", "B", "B", "B", "B", "B", "B", "B", "B", "B", "B", "B", "V", "V", "V", "V", "V", "V", "V", "V", "V", "V", "As", "As", "As", "As", "As", "In", "In", "In", "In", "As", "As", "As", "As", "As", "In", "Al", "Al", "Al", "Al", "Al", "As", "As", "As", "As", "As", "In", "In", "In", "In", "In", "As", "As", "As", "As", "As", "Al", "Al", "Al", "Al", "Al", "As", "As", "As", "As", "As", "In", "In", "In", "In", "In", "As", "As", "As", "As", "As", "Al", "Al", "Al", "Al", "Al", "As", "As", "As", "As", "As", "In", "In", "In", "In", "In", "As", "As", "As", "Al", "Al", "Al", "Al", "V", "As", "As", "V", "V", "V", "V", "V", "V", "V", "V", "V", "V", "B", "B", "B", "B", "B", "B", "B", "B", "B", "B", "B", "B", "B", "B", "B", "B", "B", "B", "B", "B", "V", "V", "V", "V", "V", "V", "V", "V", "V", "V", "V", "V", "V", "V", "V", "V", "V", "V", "V", "V", "B", "B", "B", "B", "B", "B", "B", "B", "B", "B", "B", "B", "B", "B", "B", "B", "B", "B", "B", "B", "V", "V", "V", "V", "V", "V", "V", "V", "V", "V", "V", "V", "V", "V", "V", "V", "V", "V", "V", "V", "B", "B", "B", "B", "B", "B", "B", "B", "B", "B", "B", "B", "B", "B", "B", "B", "B", "B", "B", "B", "V", "V", "V", "V", "V", "V", "V", "V", "V", "V"], "cartesian_positions_angstrom": [[-4.215, 11.078, -15.581], [-5.45, 2.336, -15.564], [0.39, 1.52, -15.571], [-4.616, 8.159, -15.549], [-5.019, 5.25, -15.555], [1.193, 7.342, -15.541], [-2.53, 1.94, -15.548], [0.783, 4.435, -15.534], [-1.705, 7.739, -15.519], [-2.121, 4.842, -15.512], [-2.967, 9.407, -14.865], [-6.691, 4.002, -14.887], [-1.275, 0.288, -14.855], [2.432, 5.68, -14.845], [-6.259, 6.915, -14.85], [-0.037, 9.005, -14.83], [-0.861, 3.174, -14.84], [-3.796, 3.583, -14.825], [-3.37, 6.491, -14.8], [-0.465, 6.093, -14.783], [2.652, 7.16, -13.933], [-2.792, 10.862, -13.935], [-6.459, 5.436, -13.9], [-3.172, 7.956, -13.903], [-3.597, 5.025, -13.882], [-0.657, 4.618, -13.879], [2.238, 4.228, -13.869], [-0.244, 7.564, -13.877], [-4.002, 2.14, -13.889], [-1.025, 1.722, -13.889], [-4.426, 9.643, -13.216], [0.22, 0.068, -13.202], [-1.517, 9.27, -13.174], [1.455, 8.865, -13.129], [1.013, 5.925, -13.094], [0.634, 2.924, -13.197], [-4.863, 6.698, -13.119], [-5.321, 3.72, -13.156], [-2.317, 3.31, -13.144], [-1.937, 6.292, -13.004], [2.86, 7.218, -11.701], [-0.219, 7.771, -11.669], [-3.299, 8.14, -11.659], [-0.555, 4.465, -11.68], [-3.738, 4.844, -11.69], [-6.313, 6.685, -10.482], [2.07, 5.395, -9.813], [-2.237, 1.984, -10.508], [-2.011, 10.846, -10.615], [-4.393, 6.253, -8.525], [0.022, 6.26, -8.378], [-3.961, 10.39, -8.676], [-0.096, 2.074, -8.795], [-4.228, 2.11, -8.707], [-2.127, 6.282, -9.833], [-4.21, 4.121, -7.265], [-4.118, 8.348, -7.231], [-0.011, 0.025, -7.357], [-0.069, 4.064, -7.234], [0.01, 8.434, -7.22], [-6.282, 4.156, -5.914], [-6.248, 8.314, -5.92], [2.107, 8.33, -5.92], [-2.137, 4.144, -5.895], [-2.06, 8.314, -5.876], [-2.078, 10.389, -4.298], [-6.233, 6.233, -4.298], [2.078, 6.233, -4.298], [-2.078, 2.078, -4.298], [-2.078, 6.233, -4.298], [-4.156, 2.078, -2.695], [-4.156, 6.233, -2.695], [-4.156, 10.389, -2.695], [0.0, 2.078, -2.695], [0.0, 6.233, -2.695], [-4.156, 4.156, -1.348], [-4.156, 8.311, -1.348], [0.0, 0.0, -1.348], [0.0, 4.156, -1.348], [0.0, 8.311, -1.348], [-6.233, 4.156, 0.0], [-6.233, 8.311, 0.0], [2.078, 8.311, 0.0], [-2.078, 4.156, 0.0], [-2.078, 8.311, 0.0], [-2.078, 10.389, 1.603], [-6.233, 6.233, 1.603], [2.078, 6.233, 1.603], [-2.078, 2.078, 1.603], [-2.078, 6.233, 1.603], [-4.156, 2.078, 3.206], [-4.156, 6.233, 3.206], [-4.156, 10.389, 3.206], [0.0, 2.078, 3.206], [0.0, 6.233, 3.206], [-4.156, 4.156, 4.554], [-4.156, 8.311, 4.554], [0.0, 0.0, 4.554], [0.0, 4.156, 4.554], [0.0, 8.311, 4.554], [-6.238, 4.161, 5.824], [-6.248, 8.331, 5.978], [2.076, 8.331, 5.863], [-2.04, 4.189, 6.031], [-2.07, 8.246, 5.872], [-2.116, 10.368, 7.363], [-1.59, 2.021, 7.524], [-1.228, 6.314, 7.513], [-6.257, 6.18, 7.541], [1.833, 6.332, 7.572], [0.731, 9.746, 9.903], [-2.327, 7.62, 9.955], [-3.222, 4.68, 10.008], [-0.474, 1.24, 9.948], [-5.975, 5.045, 9.999], [3.165, 6.722, 9.973], [-2.247, 10.484, 9.98], [0.267, 6.985, 10.07], [-5.511, 7.904, 10.075], [-0.153, 4.326, 10.026], [-1.825, 2.974, 11.614], [-4.658, 3.322, 11.633], [-4.23, 6.332, 11.663], [-3.863, 9.148, 11.66], [-3.463, 12.098, 11.651], [1.114, 2.597, 11.673], [1.516, 5.443, 11.682], [-1.386, 5.872, 11.684], [1.923, 8.334, 11.679], [-0.922, 8.765, 11.689], [-5.935, 5.037, 12.357], [-0.54, 1.298, 12.357], [0.29, 7.107, 12.393], [3.203, 6.687, 12.38], [-2.206, 10.437, 12.366], [-0.142, 4.21, 12.434], [-3.049, 4.615, 12.423], [-5.522, 7.944, 12.438], [0.712, 10.011, 12.443], [-2.609, 7.538, 12.457], [-0.346, 2.745, 13.339], [-6.142, 3.583, 13.325], [-5.734, 6.485, 13.347], [3.412, 8.15, 13.344], [-3.238, 3.162, 13.361], [0.077, 5.657, 13.375], [-5.313, 9.4, 13.367], [-2.408, 8.994, 13.365], [-2.829, 6.073, 13.381], [0.501, 8.56, 13.383], [-7.398, 5.244, 14.047], [-4.489, 4.824, 14.058], [1.75, 6.899, 14.072], [-3.65, 10.647, 14.056], [-1.986, 1.5, 14.063], [1.326, 3.99, 14.075], [-1.587, 4.404, 14.074], [-1.161, 7.318, 14.082], [-0.748, 10.235, 14.07], [-4.078, 7.736, 14.082], [-2.411, 8.984, 15.712], [-6.148, 3.579, 15.693], [3.409, 8.151, 15.699], [0.5, 8.566, 15.71], [-5.733, 6.487, 15.705], [-0.329, 2.747, 15.704], [-3.238, 3.163, 15.706], [-5.317, 9.398, 15.714], [0.086, 5.659, 15.714], [-2.825, 6.071, 15.716], [-3.654, 10.644, 16.399], [-7.396, 5.241, 16.396], [-1.991, 1.501, 16.402], [-0.746, 10.229, 16.404], [1.332, 3.994, 16.405], [-1.576, 4.409, 16.407], [-4.488, 4.825, 16.401], [1.748, 6.905, 16.404], [-1.162, 7.32, 16.407], [-4.073, 7.736, 16.406], [-3.863, 9.19, 17.403], [-3.447, 12.099, 17.396], [1.958, 8.358, 17.402], [-0.955, 8.774, 17.404], [1.124, 2.539, 17.401], [-1.784, 2.954, 17.402], [-4.696, 3.371, 17.401], [1.54, 5.449, 17.404], [-1.369, 5.864, 17.406], [-4.281, 6.279, 17.403], [3.202, 6.697, 18.101], [-0.536, 1.292, 18.1], [0.709, 10.021, 18.1], [-2.202, 10.437, 18.1], [-0.122, 4.202, 18.1], [-3.033, 4.616, 18.098], [-5.942, 5.033, 18.098], [0.294, 7.112, 18.1], [-2.618, 7.526, 18.1], [-5.526, 7.942, 18.102], [-3.863, 9.192, 19.734], [-3.446, 12.099, 19.734], [1.958, 8.358, 19.736], [-0.952, 8.774, 19.732], [1.124, 2.538, 19.737], [-1.783, 2.953, 19.737], [-4.694, 3.371, 19.734], [1.542, 5.449, 19.733], [-1.368, 5.863, 19.733], [-4.281, 6.28, 19.732], [3.204, 6.697, 20.434], [-0.536, 1.293, 20.439], [0.711, 10.02, 20.43], [-2.2, 10.437, 20.43], [-0.12, 4.2, 20.43], [-3.032, 4.616, 20.425], [-5.943, 5.034, 20.433], [0.297, 7.11, 20.428], [-2.616, 7.527, 20.424], [-5.526, 7.944, 20.432], [-5.317, 9.399, 21.433], [3.412, 8.15, 21.441], [0.503, 8.565, 21.428], [-2.408, 8.982, 21.425], [-0.329, 2.747, 21.439], [-3.239, 3.163, 21.429], [-6.15, 3.58, 21.433], [0.088, 5.655, 21.427], [-2.825, 6.071, 21.42], [-5.735, 6.489, 21.434], [1.749, 6.903, 22.13], [-1.992, 1.5, 22.131], [-0.744, 10.229, 22.121], [-3.652, 10.646, 22.13], [-1.577, 4.405, 22.12], [-4.488, 4.826, 22.121], [-7.395, 5.242, 22.137], [-1.16, 7.316, 22.111], [-4.071, 7.737, 22.116], [1.332, 3.994, 22.128]]}}], "notes_on_the_results": {"notes": ["in cells 1 and 2 the two interfaces together are rich in the semiconductor's anions, as the search could choose among a face's endings and add atoms; a real contact with fewer to draw on could have another barrier", "the search could add or remove atoms at the chemical potentials given, as if from a reservoir, and the interface energy includes what that gained; had the two crystals been their only source, with pure elements left over or the alloy's proportions shifted, the same cells would give 2.66 J/m², or less if those elements reacted in turn", "along (001) this ordered alloy is a stack of pure planes, and the search tried only three of each face's four endings, so which parent compound's layer meets the contact, and a surplus of up to a plane, may come from that limit or from only a slight preference"]}, "run_times": ["structure search with the learned potential PET-MAD, 6 runs (125 to 240 atoms): 637 to 1,367 s each on 16 vCPUs (AMD EPYC).", "r²SCAN relaxation in our DFT code, 3 runs (125 to 240 atoms): 186 to 967 s each on 16 vCPUs (Intel Xeon).", "r²SCAN single point in our DFT code (125 atoms): 561 s on 16 vCPUs (Intel Xeon).", "r²SCAN single point in our DFT code, 2 runs (197 to 240 atoms): 147 to 272 s each on 60 vCPUs (AMD EPYC)."]}